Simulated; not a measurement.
{"formula": "Ag8Se2S", "space_group": "Cm", "property": "orbital make-up of the electronic states", "method": {"name": "r²SCAN, with Löwdin's projections of the states", "program": "our DFT code", "known_error": "In our tests on 61 crystals, our DFT code and VASP agreed within 0.05 eV on a centre and 1 point on a share nine times in ten, but another choice of orbitals often changes a share by 10 to 60% of itself, and typically moves a centre by 0.1 eV, or by 0.3 for an early metal's d and 0.7 for a metal's p."}, "notes": ["Our DFT code projects the states on free atoms' orbitals, made orthogonal by Löwdin's method, and our own script averages over energy, so counts and shares are approximate.", "A shell's centre is the mean energy of the middle 80% of its filled states, over all its element's atoms, and its marks are the means around their 10% and 90% points. Its count includes its share of the bonds, so a formally empty shell has one too.", "Energies are from the valence-band top, and states are counted down to −12 eV, or −17 for Se 4p and S 3p. A shell may have gaps between its marks, so its centre is a mean and needn't be a level. Weight in a distant band can pull a mark far out, and the centre too.", "The shares of the highest filled and the lowest empty state are means over any states that are degenerate with them. Those within 0.3 eV can differ, since a flatter band nearby can outweigh that state.", "These states are calculated without spin–orbit coupling, which would split Se 4p.", "The remaining notes are on the crystal's structure and ground state.", "r²SCAN puts Cu's and Ag's filled d levels too high, so such a compound's gap is typically 0.6 to 1.1 eV too narrow, and can close."], "caution": "Some of these results are doubtful; see the notes after them.", "structure": {"cell": {"a": 6.673, "b": 13.489, "c": 5.463, "beta": 118.77}, "sites": [["Ag", "2a", 0, 0, 0], ["Ag", "2a", 0.1981, 0, 0.5799], ["Ag", "4b", 0.0094, 0.328, 0.8494], ["Ag", "4b", 0.0265, 0.1879, 0.2703], ["Ag", "4b", 0.4213, 0.1029, 0.3026], ["Se", "4b", 0.3682, 0.3421, 0.6406], ["S", "2a", 0.5981, 0, 0.0327]], "relaxed_in": "r²SCAN", "starting_structure": "a calculated one from the Alexandria database"}, "values": {"filled_shells": {"Ag 4d": {"electrons_per_atom": 9.8, "centre_eV": -4.4, "lower_mark_eV": -5.7, "upper_mark_eV": -3.0}, "Se 4p": {"electrons_per_atom": 4.8, "centre_eV": -3.31, "lower_mark_eV": -5.9, "upper_mark_eV": -1.0}, "S 3p": {"electrons_per_atom": 4.9, "centre_eV": -3.39, "lower_mark_eV": -6.3, "upper_mark_eV": -0.7}}, "shares_within_0.3_eV_of_the_valence_band_top_percent": {"S 3p": 32, "Ag 4d": 17, "Se 4p": 16, "the rest": 34}, "shares_within_0.3_eV_of_the_conduction_band_bottom_percent": {"Se 4p": 20, "Ag 4d": 11, "S 3p": 7, "the rest": 62}, "shares_of_the_highest_filled_state_percent": {"S 3p": 45, "Ag 4d": 16, "Se 4p": 5, "the rest": 34}, "shares_of_the_lowest_empty_state_percent": {"Se 4p": 13, "Ag 4d": 6, "S 3p": 5, "the rest": 75}}, "ground_state": {"method": "r²SCAN", "program": "our DFT code", "energy_above_hull_meV_per_atom": 83, "magnetic_order": "none"}, "notes_on_the_results": {"notes": ["The rest of the states lies in shells that aren't named, such as most elements' outer s, or in no orbital, as between the atoms. At the conduction-band bottom it is so large that the named shells are a poor description. Most metals' empty p shells aren't projected on, so their neighbours' counts and shares take in part of that weight."]}, "run_times": {"this_property": ["Our DFT code, r²SCAN single point with density of states (11 atoms, 6×6×6 k-mesh, 12×12×12 k-mesh for the density of states): 2.7 min on 16 vCPUs (Intel Xeon)."]}}